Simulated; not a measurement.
{"formula": "Fe3(PO4)2", "space_group": "P2_1/c", "property": "relaxed structure and formation energy", "method": {"name": "r²SCAN+U (U = 2.5 eV on Fe)", "program": "dft", "known_error": "On oxides and halides with a U in our tests, it missed measured formation enthalpies by 0.03 eV per atom and volumes by 1% on average."}, "notes": ["A learned potential took the relaxation's first steps, and DFT finished it. No distortion of lower symmetry was looked for, except any that an order of spins or orbitals brings, so the crystal may be unstable against one.", "The hull is built from a list of measured and predicted phases of these elements, in the same method. Most of those were relaxed by a learned potential and then loosely by DFT, which in a few left the potential's cell as it was.", "The energies of the metals with a U, and of O₂, F₂ and Cl₂, each have a shift that is fitted to measured formation enthalpies.", "A label such as Fe1 counts that element's sites, in the structure's order.", "The formation energy is relative to Fe's fitted energy, black P (measured enthalpies start from red P or else from white P, which lies higher) and O₂'s fitted energy.", "Our list of phases has no other structure of this formula, so none was compared.", "In our tests on oxides, the gap in r²SCAN with a U missed measured ones by 0.5 eV on average, and was about as often too wide as too narrow.", "r²SCAN+U can choose the wrong magnetic order, or give one to a crystal that really has none."], "caution": "Some of these results are doubtful; see the notes after them.", "values": {"formation_energy_eV_per_atom": -2.156, "energy_above_hull_meV_per_atom": 0, "band_gap_eV": 3.22, "gap_is_direct": false, "least_direct_gap_eV": 3.24, "density_g_per_cm3": 3.91, "volume_Å3_per_atom": 11.68, "magnetic_order": "ferrimagnetic", "kind_of_order_is_decided_in_this_method": false, "net_moment_μB_per_formula_unit": 4.0, "dimensions_of_bonding": 3, "is_polar": false, "nearest_neighbours_Å": {"P–O": 1.53, "Fe–O": 2.04}, "neighbours": {"Fe1 and Fe2": "6 O at 2.04 to 2.41 Å", "P": "4 O (1 at 1.53, 2 at 1.54 and 1 at 1.58 Å)", "O1": "1 P at 1.58 Å and 3 Fe (1 at 2.08, 1 at 2.20 and 1 at 2.41 Å)", "O2, O3 and O4": "1 P at 1.53 to 1.54 Å and 2 Fe at 2.04 to 2.20 Å"}, "shortest_distances_of_other_pairs_Å": {"Fe–Fe": 3.38}, "lowest_mixture_of_other_formulas": [{"formula": "Fe4O(PO4)2", "space_group": "P2_1/c", "share_of_atoms": 0.577, "formation_energy_eV_per_atom": -2.057, "structure_is_from": "the Materials Project"}, {"formula": "Fe2P2O7", "space_group": "P2_1/c", "share_of_atoms": 0.423, "formation_energy_eV_per_atom": -2.231, "structure_is_from": "the Materials Project"}], "energy_above_that_mixture_meV_per_atom": -26}, "measured": ["Measured at 10 K: a = 6.010 Å, b = 4.773 Å, c = 10.405 Å and β = 90.94° (Warner et al., Journal of Materials Chemistry 2, 191, 1992; COD 9017503). The relaxed volume is 1.8% larger. In the measured cell, the relaxed fractional coordinates put every atom within 0.03 Å of its measured place.", "Measured: density 3.94 g/cm³ (sarcopside, calculated from X-ray cell).", "Measured: volume 11.52 Å³/atom (60 K, diffraction).", "Measured: volume 11.48 Å³/atom (10 K, diffraction)."], "structure": {"cell": {"a": 6.053, "b": 4.806, "c": 10.444, "beta": 90.87}, "sites": [["Fe", "2a", 0, 0, 0], ["Fe", "4e", 0.2645, 0.0168, 0.7174], ["P", "4e", 0.2382, 0.5655, 0.8992], ["O", "4e", 0.0287, 0.7105, 0.8374], ["O", "4e", 0.2204, 0.2473, 0.8968], ["O", "4e", 0.2478, 0.6817, 0.0362], ["O", "4e", 0.4282, 0.6723, 0.8166]], "relaxed_in": "r²SCAN+U (U = 2.5 eV on Fe)", "before_relaxation": {"source": "a measured one from the Crystallography Open Database", "space_group": "P2_1/c", "cell": {"a": 6.01, "b": 4.773, "c": 10.405, "beta": 90.94}, "sites": [["Fe", "2a", 0, 0, 0], ["Fe", "4e", 0.2625, 0.0152, 0.7179], ["P", "4e", 0.2398, 0.5673, 0.8995], ["O", "4e", 0.032, 0.7148, 0.8373], ["O", "4e", 0.2222, 0.2453, 0.8958], ["O", "4e", 0.2467, 0.681, 0.0362], ["O", "4e", 0.4284, 0.6755, 0.818]]}}, "notes_on_the_results": {"notes": ["The relaxed crystal is itself among the listed phases, one from the Materials Project, and the Materials Project or the COD lists a sample in its space group.", "The magnetic order is undecided, since the lowest states are too close to rank with confidence.", "Occupations of the d shells' natural orbitals, out of 1 for each spin, with U = 2.5 eV on Fe: Fe1, majority 1.00 × 4, 0.99 and minority 0.98, 0.11, 0.08, 0.03 × 2; Fe2, majority 1.00 × 3, 0.99 × 2 and minority 0.99, 0.09, 0.08, 0.04, 0.03.", "The electrons with a U may settle in several states, and this is the lowest that a search found in this cell.", "The band gap runs from the top of the valence bands at Γ in the majority spin to the bottom of the conduction bands at Γ in the other. The least direct gap within one spin lies at Γ."]}, "run_times": {"relaxation_and_ground_state": ["The learned potential PET-OMat, first guess at the structure, which DFT may not use (26 atoms): 9 s on 4 vCPUs (AMD EPYC).", "r²SCAN+U single point, 6 runs (26 atoms): from 19 s (36 k-points, light settings) to 2.1 min (36 k-points, spin-polarised) on 4 vCPUs, summing to 6.6 min.", "r²SCAN+U single point, 26 runs (spin-polarised): from 11 s (26 atoms, 36 k-points, light settings) to 99 s (26 atoms, 120 k-points) on 16 vCPUs, summing to 15 min.", "r²SCAN+U search for the lowest filling of the orbitals, 2 runs (26 atoms, 8 k-points, spin-polarised, light settings): 52 to 98 s each on 4 vCPUs (Intel Xeon).", "r²SCAN+U relaxation (26 atoms, 36 k-points, spin-polarised, 8 steps): 89 s on 16 vCPUs (AMD EPYC).", "r²SCAN+U single point with band energies, 2 runs (26 atoms, 120 k-points, spin-polarised): 66 s (bands at 5 k-points) and 3.0 min (bands at 92 k-points) on 16 vCPUs.", "Together these used 6.2 vCPU-hours."]}}